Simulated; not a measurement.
{"material": "amorphous SiO₂/largely crystalline HfO₂ with an oxide layer of 75% B and 25% Hg", "family": "dipole layers between amorphous silica and largely crystalline hafnia", "design": {"dopant": "Hg", "codopant": "B", "share": 75}, "added_cations_1e14_per_cm2": {"B": 5.44, "Hg": 1.81}, "method": "Learned potentials made this structure. NEP89 quenched the two films, and PET-MAD relaxed them, and then, with every mass set to 25 u, melted the middle of the stack at 5000 K, held it at 3200 K for 4.5 ps, cooled it to 1400 K in 9 ps and then to 100 K, and relaxed it. r²SCAN at 500 eV (PAW, Γ point, dipole correction) then relaxed it for up to 12 steps, towards 0.12 eV/Å. Atoms tagged 0 stayed where the potentials put them, and those tagged 2 moved as one body. The undoped stacks' and crystalline oxides' values were calculated beforehand in the DFT code, with the same PAW files. A threshold shift is the vacuum step of a blank, which is the same stack with a layer of HfO₂, less this stack's.", "check_against_measurements": "This method missed its check: for six elements, differences between mean shifts were 0.32 V off, where 0.25 was allowed and predicting no change gives 0.44. That supports a large change's direction, and not its size. The other quantities are unchecked. No measured shift was compared for B. No measured shift was compared for Hg.", "limits": "There is no silicon channel, gate metal or fixed charge, and the layer was put at the interface by hand. The potentials have no explicit long-range electrostatics. PET-MAD's energies favour large dipoles more than r²SCAN's do, so it probably exaggerates differences between layers. The slab's free faces can set its gap. The melt's height is fixed by an assumed volume for each oxide, which the added thickness mostly repeats.", "note": "This is one small glass. Its step scatters from glass to glass by 0.6 to 1.2 V, depending on the layer, so only the mean of many is a prediction. A state's shares are as the DFT code divides it among the atoms, and another division would give other shares.", "zero_of_the_shifts": "The blank only adds HfO₂ to HfO₂, which should shift nothing, yet its vacuum step lies 0.26 ± 0.05 V from that of the stack with no layer, for an unknown cause. So the zero of these shifts is unsure by about that much, and those from the blank were mostly more negative than the measured ones.", "threshold_shift_of_all_cells_V": {"mean": -0.563, "standard_error": 0.1, "cells": 96, "mean_from_the_stack_with_no_layer": -0.303}, "r2SCAN": {"vacuum_step_hafnia_less_silica_eV": -1.23, "slab_gap_eV": 3.513, "highest_filled_state_shares": {"O": 0.95, "Si": 0.0, "Hf": 0.03, "B": 0.02, "Hg": 0.0}, "lowest_empty_state_shares": {"O": 0.52, "Si": 0.0, "Hf": 0.06, "B": 0.01, "Hg": 0.4}, "threshold_shift_V": -0.29, "largest_force_left_eV_per_angstrom": 0.092, "dopants": {"B": {"effective_coordination_number": 3.13, "oxygen_bond_angstrom": 1.387, "share_of_its_oxygens_on_Si": 0.18, "share_of_its_oxygens_on_Hf": 0.76}, "Hg": {"effective_coordination_number": 1.99, "oxygen_bond_angstrom": 1.99, "share_of_its_oxygens_on_Si": 0.0, "share_of_its_oxygens_on_Hf": 0.33}}, "Si_O_Si_bridges": 45, "oxygens_on_one_Si": 6, "O_O_bonds": 0}, "structure_from_the_learned_potentials": {"cell_angstrom": [10.5, 10.5, 29.0], "elements": "O Si O Si O O O Si O O Si Si O O Si Si O Si O Si O O O O O O Si O O Si Si O Si O O O O O O O O O Si O Si Si Si Si O O O O O O O O Si Si O O O O Si Si O O Si O O O O Si O O Hf O Hf O O O O O O O Hf Hf O Hf O O O O O O O O O O O Hf O Hf O O O Hf Hf O Hf O Hf O O O O Hf O O O O O Hf Hf Hf O Hf O Hf O O O O O Hf Hf O Hf Hf Hf O Hf O Hf O B B O O Hg O O B B O O O Hg B O O B O O", "tags": "1001101011100111000101100011100111001000000110010111100010001011001111101211211111111112221221112222222121112221222121212221111122212112222111221111111111111111111", "positions_angstrom": [[6.513, 1.398, 12.559], [8.084, 5.656, 6.704], [2.458, 1.23, 7.9], [0.828, 1.64, 12.171], [4.112, 6.097, 10.008], [4.621, 7.228, 5.609], [2.637, 2.969, 9.944], [8.967, 0.831, 7.288], [4.007, 7.109, 12.326], [5.917, 8.282, 10.738], [3.087, 3.241, 11.49], [7.81, 8.662, 6.906], [7.625, 8.585, 8.539], [8.255, 6.56, 10.633], [3.123, 6.253, 11.294], [6.651, 9.26, 9.683], [8.011, 5.58, 8.332], [2.859, 3.557, 5.871], [8.404, 7.239, 6.377], [8.094, 6.24, 12.209], [5.014, 1.647, 7.347], [9.092, 7.311, 12.888], [0.095, 3.088, 12.13], [6.356, 9.006, 6.274], [0.539, 3.223, 8.069], [4.599, 8.04, 8.072], [7.112, 1.396, 11.04], [8.501, 4.684, 12.479], [6.548, 6.472, 12.585], [5.016, 5.669, 6.023], [3.93, 6.607, 8.499], [7.46, 10.391, 10.564], [1.236, 7.383, 9.329], [8.148, 4.621, 15.739], [9.648, 1.973, 6.34], [4.716, 5.544, 7.601], [0.709, 0.778, 10.792], [10.43, 6.488, 9.056], [6.643, 5.344, 5.939], [5.637, 10.237, 8.862], [2.336, 6.854, 8.256], [2.965, 3.714, 7.482], [6.07, 1.26, 8.494], [8.428, 2.276, 11.148], [5.522, 7.686, 12.226], [10.417, 3.417, 6.55], [4.815, 8.59, 6.543], [9.481, 8.866, 12.615], [9.85, 0.458, 8.583], [9.782, 9.191, 11.027], [7.498, 1.187, 15.376], [2.361, 2.097, 12.371], [1.801, 7.072, 10.83], [3.967, 4.629, 5.276], [7.546, 1.38, 7.846], [0.984, 8.976, 9.148], [5.326, 2.282, 13.31], [3.644, 0.997, 6.758], [3.87, 9.921, 6.328], [9.304, 4.615, 6.319], [4.598, 3.023, 12.066], [1.226, 3.705, 5.567], [9.072, 5.771, 9.507], [9.233, 3.622, 11.488], [8.76, 9.914, 6.5], [3.258, 1.998, 5.511], [0.021, 10.111, 9.86], [5.606, 8.798, 13.361], [6.108, 2.048, 9.919], [9.528, 4.346, 10.093], [0.231, 9.144, 13.632], [2.073, 2.758, 8.435], [10.388, 0.73, 18.002], [3.237, 9.113, 21.902], [6.978, 3.053, 16.121], [1.302, 0.51, 20.009], [1.485, 7.999, 22.188], [2.022, 8.284, 20.045], [2.855, 0.726, 15.406], [5.751, 3.244, 14.5], [8.398, 2.23, 20.041], [10.206, 7.029, 18.806], [6.67, 7.924, 17.809], [8.286, 6.887, 16.335], [2.947, 10.147, 19.98], [3.342, 6.86, 19.438], [0.082, 10.472, 15.657], [10.236, 0.086, 23.29], [8.484, 4.183, 23.716], [4.983, 4.183, 23.724], [2.71, 4.78, 11.812], [8.487, 1.378, 23.665], [1.488, 9.437, 23.714], [4.718, 5.3, 19.353], [7.627, 9.138, 15.882], [2.962, 10.14, 17.95], [10.235, 9.113, 21.901], [8.484, 9.435, 23.716], [4.985, 6.626, 23.667], [3.237, 5.333, 23.292], [10.232, 1.336, 21.706], [3.237, 0.082, 23.293], [1.482, 6.627, 23.659], [7.071, 0.162, 18.081], [1.481, 1.379, 23.663], [10.359, 1.842, 19.653], [10.237, 5.332, 19.742], [1.412, 3.075, 20.178], [6.736, 0.084, 23.293], [3.238, 3.863, 21.902], [8.484, 2.748, 22.19], [6.89, 5.353, 17.572], [6.731, 3.864, 21.903], [3.237, 1.336, 21.71], [4.986, 9.434, 23.72], [6.739, 10.104, 14.299], [6.73, 6.587, 21.711], [5.056, 7.877, 20.022], [6.733, 9.115, 21.9], [0.408, 2.798, 16.234], [10.235, 6.586, 21.706], [8.484, 7.999, 22.19], [6.734, 5.332, 23.294], [1.763, 0.948, 17.038], [2.711, 2.517, 17.859], [8.732, 0.215, 16.821], [8.321, 5.277, 19.875], [5.28, 9.42, 17.886], [1.488, 4.185, 23.716], [3.236, 6.586, 21.709], [4.989, 1.377, 23.669], [4.853, 2.689, 20.141], [8.487, 6.624, 23.66], [3.259, 3.674, 19.35], [6.645, 6.345, 19.358], [10.236, 3.861, 21.901], [4.985, 7.996, 22.192], [1.487, 2.748, 22.189], [10.236, 5.333, 23.29], [8.322, 7.95, 19.957], [6.463, 1.623, 19.396], [4.977, 0.083, 19.515], [4.984, 2.746, 22.193], [6.734, 1.338, 21.709], [9.198, 7.952, 18.906], [7.775, 5.649, 16.555], [4.991, 10.144, 15.965], [4.773, 0.894, 14.047], [1.382, 4.326, 15.384], [3.925, 7.701, 17.654], [8.96, 8.735, 17.753], [4.135, 0.43, 15.201], [9.926, 3.061, 17.183], [2.006, 5.364, 19.23], [10.218, 3.722, 18.36], [8.745, 2.374, 17.1], [3.176, 6.811, 16.027], [0.24, 10.344, 14.304], [2.376, 5.796, 14.544], [6.007, 2.644, 17.763], [7.842, 8.085, 16.904], [8.287, 9.813, 13.145], [0.356, 0.978, 13.548]]}, "structure_after_r2SCAN": {"cell_angstrom": [10.5, 10.5, 29.0], "elements": "O Si O Si O O O Si O O Si Si O O Si Si O Si O Si O O O O O O Si O O Si Si O Si O O O O O O O O O Si O Si Si Si Si O O O O O O O O Si Si O O O O Si Si O O Si O O O O Si O O Hf O Hf O O O O O O O Hf Hf O Hf O O O O O O O O O O O Hf O Hf O O O Hf Hf O Hf O Hf O O O O Hf O O O O O Hf Hf Hf O Hf O Hf O O O O O Hf Hf O Hf Hf Hf O Hf O Hf O B B O O Hg O O B B O O O Hg B O O B O O", "tags": "1001101011100111000101100011100111001000000110010111100010001011001111101211211111111112221221112222222121112221222121212221111122212112222111221111111111111111111", "positions_angstrom": [[6.495, 1.432, 12.502], [8.084, 5.656, 6.704], [2.458, 1.23, 7.9], [0.833, 1.713, 12.088], [4.106, 6.088, 10.006], [4.621, 7.228, 5.609], [2.61, 3.012, 9.932], [8.967, 0.831, 7.288], [4.045, 7.101, 12.327], [5.921, 8.292, 10.724], [3.072, 3.281, 11.465], [7.81, 8.662, 6.906], [7.625, 8.585, 8.539], [8.248, 6.593, 10.635], [3.133, 6.271, 11.303], [6.66, 9.27, 9.678], [8.011, 5.58, 8.332], [2.859, 3.557, 5.871], [8.404, 7.239, 6.377], [8.129, 6.294, 12.221], [5.014, 1.647, 7.347], [9.198, 7.316, 12.86], [0.16, 3.189, 12.02], [6.356, 9.006, 6.274], [0.539, 3.223, 8.069], [4.599, 8.04, 8.072], [7.147, 1.416, 11.005], [8.503, 4.718, 12.464], [6.614, 6.616, 12.658], [5.016, 5.669, 6.023], [3.93, 6.607, 8.499], [7.478, 10.41, 10.538], [1.238, 7.385, 9.329], [8.2, 4.806, 15.641], [9.648, 1.973, 6.34], [4.716, 5.544, 7.601], [0.747, 0.823, 10.725], [10.43, 6.488, 9.056], [6.643, 5.344, 5.939], [5.637, 10.237, 8.862], [2.336, 6.854, 8.256], [2.965, 3.714, 7.482], [6.07, 1.26, 8.494], [8.468, 2.277, 11.187], [5.528, 7.758, 12.232], [10.417, 3.417, 6.55], [4.815, 8.59, 6.543], [9.48, 8.898, 12.598], [9.85, 0.458, 8.583], [9.792, 9.237, 11.016], [7.417, 1.368, 15.248], [2.372, 2.122, 12.347], [1.815, 7.09, 10.828], [3.967, 4.629, 5.276], [7.546, 1.38, 7.846], [0.984, 8.976, 9.148], [5.324, 2.386, 13.198], [3.644, 0.997, 6.758], [3.87, 9.921, 6.328], [9.304, 4.615, 6.319], [4.609, 3.069, 11.929], [1.226, 3.705, 5.567], [9.058, 5.8, 9.506], [9.237, 3.66, 11.467], [8.76, 9.914, 6.5], [3.258, 1.998, 5.511], [0.04, 10.129, 9.847], [5.498, 8.948, 13.288], [6.143, 2.075, 9.897], [9.465, 4.351, 10.052], [0.216, 9.245, 13.606], [2.073, 2.758, 8.435], [10.298, 0.974, 17.843], [3.069, 9.459, 21.693], [6.922, 3.273, 15.972], [1.146, 0.849, 19.892], [1.317, 8.345, 21.978], [1.865, 8.613, 19.839], [2.748, 0.852, 15.226], [5.778, 3.428, 14.302], [8.246, 2.536, 19.848], [10.103, 7.297, 18.675], [6.582, 8.111, 17.664], [8.227, 7.087, 16.216], [2.782, 10.489, 19.795], [3.157, 7.188, 19.218], [-0.02, 10.661, 15.547], [10.068, 0.432, 23.081], [8.316, 4.529, 23.507], [4.815, 4.529, 23.514], [2.702, 4.808, 11.84], [8.319, 1.723, 23.456], [1.319, 9.783, 23.505], [4.568, 5.627, 19.16], [7.526, 9.325, 15.766], [2.789, 10.451, 17.794], [10.066, 9.459, 21.692], [8.316, 9.781, 23.507], [4.817, 6.972, 23.457], [3.068, 5.679, 23.083], [10.064, 1.682, 21.496], [3.069, 0.428, 23.084], [1.314, 6.973, 23.45], [6.958, 0.37, 17.979], [1.313, 1.725, 23.453], [10.199, 2.149, 19.434], [10.1, 5.589, 19.576], [1.228, 3.431, 19.963], [6.567, 0.43, 23.083], [3.07, 4.209, 21.692], [8.315, 3.094, 21.981], [6.779, 5.524, 17.361], [6.563, 4.21, 21.694], [3.069, 1.682, 21.501], [4.818, 9.78, 23.51], [6.668, 10.248, 14.197], [6.562, 6.933, 21.501], [4.891, 8.248, 19.753], [6.565, 9.461, 21.691], [0.204, 3.105, 15.995], [10.067, 6.931, 21.497], [8.316, 8.345, 21.981], [6.566, 5.678, 23.085], [1.631, 1.219, 16.818], [2.548, 2.822, 17.635], [8.627, 0.423, 16.711], [8.177, 5.58, 19.678], [5.195, 9.624, 17.827], [1.32, 4.531, 23.507], [3.068, 6.932, 21.499], [4.82, 1.723, 23.459], [4.694, 3.018, 19.918], [8.318, 6.97, 23.451], [3.087, 3.978, 19.123], [6.474, 6.566, 19.143], [10.068, 4.207, 21.692], [4.817, 8.342, 21.982], [1.319, 3.093, 21.98], [10.068, 5.679, 23.08], [8.232, 8.286, 19.813], [6.308, 1.898, 19.215], [4.825, 0.401, 19.361], [4.816, 3.092, 21.984], [6.566, 1.684, 21.499], [9.103, 8.224, 18.776], [7.736, 5.84, 16.416], [4.88, 10.296, 15.869], [4.718, 1.066, 13.97], [1.018, 4.762, 15.184], [3.76, 7.978, 17.428], [8.862, 8.971, 17.604], [4.044, 0.57, 15.092], [9.758, 3.351, 16.979], [1.864, 5.678, 18.996], [10.061, 4.045, 18.13], [8.622, 2.567, 17.008], [2.83, 7.248, 15.811], [0.163, 10.475, 14.21], [1.871, 6.334, 14.351], [5.864, 2.84, 17.538], [7.76, 8.288, 16.767], [8.228, 9.785, 13.092], [0.224, 1.082, 13.414]]}, "run_times": ["melt and quench of 2 cells with the learned potential PET-MAD, 64 runs (163 atoms): 2,008 to 6,392 s each on 4 vCPUs (AMD EPYC, Intel Xeon).", "r²SCAN relaxation, 120 runs (163 atoms): 135 to 1,587 s each on 16 vCPUs (AMD EPYC, Intel Xeon).", "HSE06 single point, 3 runs (163 atoms): 745 to 1,022 s each on 16 vCPUs (Intel Xeon)."]}